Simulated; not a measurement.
{"series": "Cd on Li's site in different crystals", "what_changes": "the host, in order of its band gap", "about": "These values are gathered from the members' own records, and the series may have further members that aren't given here. A pair of members is compared in the methods that have both. The methods disagree on it if two put it in opposite orders, each by more than any stated margin, and it's otherwise too close to tell if one is within that margin. Signs are counted likewise. A percentage is null where the mean size is within the margin. Agreement between methods doesn't show that they're right.", "quantities": [{"quantity": "the donor level, at which it stops being positive, in eV below the conduction-band bottom", "methods_and_checks": ["Each member is one guest atom in a supercell at one k-point, corrected for the cell's size, and usually by a larger cell in r²SCAN, which in narrow gaps has four. With VASP its structures were searched for in PBEsol and relaxed in r²SCAN, with rVV10 where that is named. The hybrids HSE06 and DD-RSH-CAM, in our DFT code, start mainly from those and from each other's, and r²SCAN's levels are set against HSE06's band edges, so the three aren't independent. Spin–orbit coupling is left out. Where an element has several sites, members may be on different ones. A value that isn't settled is left out, and the members' own records have further doubts. On 104 measured levels r²SCAN was 14% of the gap off on average, which passed our mark. It missed on 3d metals on a site and in Ge. On 105 measured levels HSE06 was 13% of the gap off on average, which passed our mark. It missed on 3d metals on a site, on interstitials and in Ge. On 98 measured levels DD-RSH-CAM was 16% of the gap off on average, which passed our mark. It missed on 3d metals on a site, on interstitials, in Ge, on single acceptors, on interstitial hydrogen and on 3d metals. The tests of the method as it's run here weren't blind: the calculation, and our rules for which values count, were refined after results on those cases had been seen, though nothing was fitted to them. In earlier blind tests against measurement, all three passed our mark on hydrogen and missed it on single donors, and r²SCAN passed it on 3d metals and missed it on single acceptors. A level in the gap is never negative, so the tally of signs says nothing here."], "members": [{"member": "LiNbO3 (R3c)", "note": "It isn't settled in r²SCAN.", "HSE06": 0.45, "DD-RSH-CAM": 0.85}, {"member": "LiTaO3 (R3c)", "note": "A hydrogen-like model gives it in HSE06. It isn't settled in r²SCAN. It has no larger supercell.", "HSE06": 0.02, "DD-RSH-CAM": 0.31}], "agreement": {"margin": 0.05, "DD-RSH-CAM against HSE06": {"on_each_member's_sign": {"agree": 1, "disagree": 0, "too_close_to_tell": 1}, "on_each_pair's_order": {"agree": 1, "disagree": 0}, "mean_difference": 0.345, "mean_absolute_difference_as_percent_of_the_mean_size": 146.8, "mean_absolute_difference_in_changes_between_members_as_percent_of_their_mean_size": 25.6}}}, {"quantity": "formation energy from the elements at 0 K, with the Fermi level in mid-gap, in eV", "methods_and_checks": ["The guest comes from its element at 0 K, and any atom that it replaces returns to its own, so no compound limits their chemical potentials. The Fermi level is in the middle of HSE06's gap, and each method has its own lowest charge there. The elements have r²SCAN's structures and magnetic orders in each method, but for weak moments and moves worth under 0.05 eV, and any change that r²SCAN found in a larger supercell is added in each. Unless it's noted otherwise, the r²SCAN and rev-vdW-DF2 values are VASP's, shifted by our DFT code's difference from it on single points in r²SCAN. The HSE06 value comes from the same code and supercells as its levels, with no dispersion forces. The rev-vdW-DF2 value comes from single points in VASP on r²SCAN's structures and spins, at each charge within 0.5 eV of the lowest in r²SCAN. HSE06's and rev-vdW-DF2's formation energies haven't been checked against measurements."], "members": [{"member": "LiNbO3 (R3c)", "note": "The shift of VASP's values is 0.28 eV downwards.", "r²SCAN": 1.78, "HSE06": 1.9, "rev-vdW-DF2": 2.07}, {"member": "LiTaO3 (R3c)", "note": "It has no larger supercell.", "r²SCAN": 2.06, "HSE06": 2.15, "rev-vdW-DF2": 2.34}], "agreement": {"margin": 0.1, "all methods": {"on_each_member's_sign": {"agree": 2, "disagree": 0}, "on_each_pair's_order": {"agree": 1, "disagree": 0}}, "HSE06 against r²SCAN": {"on_each_member's_sign": {"agree": 2, "disagree": 0}, "on_each_pair's_order": {"agree": 1, "disagree": 0}, "mean_difference": 0.105, "mean_absolute_difference_as_percent_of_the_mean_size": 5.5, "mean_absolute_difference_in_changes_between_members_as_percent_of_their_mean_size": 10.7}, "rev-vdW-DF2 against r²SCAN": {"on_each_member's_sign": {"agree": 2, "disagree": 0}, "on_each_pair's_order": {"agree": 1, "disagree": 0}, "mean_difference": 0.285, "mean_absolute_difference_as_percent_of_the_mean_size": 14.8, "mean_absolute_difference_in_changes_between_members_as_percent_of_their_mean_size": 3.6}}}]}